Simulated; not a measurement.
{"formula": "Y6Ir2Sn", "space_group": "Immm", "property": "orbital make-up of the electronic states", "method": {"name": "r²SCAN, with Löwdin's projections of the states", "program": "our DFT code", "known_error": "In our tests on 61 crystals, our DFT code and VASP agreed within 0.05 eV on a centre and 1 point on a share nine times in ten, but another choice of orbitals often changes a share by 10 to 60% of itself, and typically moves a centre by 0.1 eV, or by 0.3 for an early metal's d and 0.7 for a metal's p."}, "notes": ["Our DFT code projects the states on free atoms' orbitals, made orthogonal by Löwdin's method, and our own script averages over energy, so counts and shares are approximate.", "A shell's centre is the mean energy of the middle 80% of its filled states, over all its element's atoms, and its marks are the means around their 10% and 90% points. Its count includes its share of the bonds, so a formally empty shell has one too.", "Energies are from the Fermi level, and states are counted down to −12 eV, or −17 for Y 4d, Sn 5s and Sn 5p. A shell may have gaps between its marks, so its centre is a mean and needn't be a level. Weight in a distant band can pull a mark far out, and the centre too.", "Densities of states are of both spins, and are converged to about 5%, except beside narrow peaks and in dips. Those at the Fermi level are averaged over about 0.1 eV, so beside a steep edge they take in its tail.", "The rest of the states lies in shells that aren't named, such as most elements' outer s, or in no orbital, as between the atoms. Most metals' empty p shells aren't projected on, so their neighbours' counts and shares take in part of that weight.", "The d shell of Y is wide enough to take in part of the neighbours' states, so its weight in the filled states and at the Fermi level can be too high.", "These states are calculated without spin–orbit coupling, which would split Ir 5d and Sn 5p."], "structure": {"cell": {"a": 9.516, "b": 9.699, "c": 10.307}, "sites": [["Y", "8l", 0, 0.2938, 0.2371], ["Y", "8m", 0.1885, 0, 0.1705], ["Y", "8n", 0.2831, 0.3184, 0], ["Ir", "4g", 0, 0.165, 0], ["Ir", "4i", 0, 0, 0.3732], ["Sn", "2b", 0, 0.5, 0.5], ["Sn", "2d", 0.5, 0, 0.5]], "relaxed_in": "r²SCAN", "starting_structure": "a calculated one from the Alexandria database"}, "values": {"filled_shells": {"Y 4d": {"electrons_per_atom": 2.0, "centre_eV": -1.92, "lower_mark_eV": -4.1, "upper_mark_eV": -0.3}, "Ir 5d": {"electrons_per_atom": 8.1, "centre_eV": -2.88, "lower_mark_eV": -3.9, "upper_mark_eV": -1.6}, "Sn 5s": {"electrons_per_atom": 1.4, "centre_eV": -7.73, "lower_mark_eV": -8.2, "upper_mark_eV": -5.2}, "Sn 5p": {"electrons_per_atom": 3.2, "centre_eV": -2.39, "lower_mark_eV": -3.9, "upper_mark_eV": -1.1}}, "states_at_the_fermi_level_per_eV_per_atom": 0.55, "mean_states_per_eV_per_atom_in_ranges_from_the_fermi_level": {"−1.5 to 0 eV": 0.66, "−0.3 to 0 eV": 0.65, "0 to 0.3 eV": 0.68, "0 to 1.5 eV": 1.07}, "shares_at_the_fermi_level_percent": {"Y 4d": 73, "Ir 5d": 6, "Sn 5p": 2, "the rest": 19}, "states_at_the_fermi_level_per_eV_per_atom_of_its_element": {"Y 4d": 0.61, "Ir 5d": 0.16, "Sn 5s": 0.017, "Sn 5p": 0.1}}, "ground_state": {"method": "r²SCAN", "program": "our DFT code", "energy_above_hull_meV_per_atom": 44, "magnetic_order": "none"}, "notes_on_the_results": {"notes": ["Within 1.5 eV of the Fermi level the density of states, per eV and atom and averaged over about 0.1 eV, is highest (1.72) at +1.10 eV. Within 1.5 eV of the Fermi level it is lowest (0.54) at −0.05 eV."]}, "run_times": {"this_property": ["Our DFT code, r²SCAN single point with density of states (18 atoms, 6×6×6 k-mesh, 10×10×10 k-mesh for the density of states): 1.9 min on 16 vCPUs (Intel Xeon)."]}}